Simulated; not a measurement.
{"formula": "Sr6Nb2O11", "space_group": "P1", "property": "band gap under pressure", "method": {"name": "r²SCAN, from cells of slightly less and more volume with the shape and atoms relaxed, at 0 K", "program": "dft", "known_error": "In our tests of r²SCAN on nine mostly stiff crystals without moments, the gap's dE/d ln V was on average 1.0 eV from the measured one and its dE/dP 7 meV per GPa, though a soft crystal's error per GPa can be many times that."}, "notes": ["The remaining notes are on the crystal's structure and ground state.", "In a wide-gap oxide of Ti, V, Nb, Ta, Mo or W, the gap in r²SCAN is typically 0 to 15% below the measured edge of absorption, by our tests."], "caution": "The crystal's structure or ground state is in some doubt; see the notes after the results.", "values": {"gap_slope_with_pressure_meV_per_GPa": 14.7, "gap_slope_with_log_volume_eV": -1.45, "least_direct_gap_slope_with_log_volume_eV": -1.53, "hydrostatic_bulk_modulus_GPa": 98.3}, "structure": {"cell": {"a": 5.973, "b": 5.945, "c": 19.327, "alpha": 97.98, "beta": 91.18, "gamma": 119.96}, "sites": [["Sr", "1a", 0, 0, 0], ["Sr", "1a", 0.0402, 0.9169, 0.8109], ["Sr", "1a", 0.0901, 0.1156, 0.1833], ["Sr", "1a", 0.2728, 0.4516, 0.599], ["Sr", "1a", 0.3151, 0.6245, 0.9699], ["Sr", "1a", 0.3553, 0.5862, 0.7816], ["Sr", "1a", 0.4587, 0.8468, 0.311], ["Sr", "1a", 0.6009, 1.0775, 0.4998], ["Sr", "1a", 0.6357, 0.1645, 0.6831], ["Sr", "1a", 0.7227, 0.3863, 0.0987], ["Sr", "1a", 0.8093, 0.5013, 0.2816], ["Sr", "1a", 0.9071, 0.7331, 0.4705], ["Nb", "1a", 0.2636, 0.2915, 0.3907], ["Nb", "1a", 0.4068, 0.7485, 0.1404], ["Nb", "1a", 0.6747, 0.3492, 0.8907], ["Nb", "1a", 0.9593, 0.8155, 0.6406], ["O", "1a", 0.0843, 0.2491, 0.4709], ["O", "1a", 0.1079, 0.9038, 0.3648], ["O", "1a", 0.123, 0.3369, 0.3099], ["O", "1a", 0.2085, 0.1609, 0.7025], ["O", "1a", 0.2441, 0.8657, 0.5776], ["O", "1a", 0.0618, 0.6179, 0.698], ["O", "1a", 0.1587, 0.3927, 0.0873], ["O", "1a", 0.1308, 0.7206, 0.2017], ["O", "1a", 0.2947, 0.9233, 0.0756], ["O", "1a", 0.3184, 0.2197, 0.9191], ["O", "1a", 0.4964, 0.6784, 0.4183], ["O", "1a", 0.5422, 1.0891, 0.81], ["O", "1a", 0.5953, 0.2913, 0.3895], ["O", "1a", 0.6749, 0.772, 0.0761], ["O", "1a", 0.5281, 0.5804, 0.2044], ["O", "1a", 0.6754, 0.6815, 0.8899], ["O", "1a", 0.6558, 0.0994, 0.1977], ["O", "1a", 0.7071, 0.4818, 0.5757], ["O", "1a", 0.8453, 1.0058, 0.586], ["O", "1a", 0.685, 0.7641, 0.7037], ["O", "1a", 0.8034, 0.2884, 0.9711], ["O", "1a", 1.033, 0.5518, 0.863]], "relaxed_in": "r²SCAN", "starting_structure": "a calculated one from the Materials Project"}, "ground_state": {"method": "r²SCAN", "program": "dft", "energy_above_hull_meV_per_atom": 0, "band_gap_eV": 4.04, "magnetic_order": "none"}, "notes_on_the_results": {"notes": ["With 2% less and more volume (steps of 0.02 in ln V), and the shape and atoms relaxed, the pressure changes by +2.05 and −1.88 GPa, which is a bulk modulus of 98.3 GPa. Each 1% of volume changes a by 0.39%, b by 0.39% and c by 0.27%, and the angles too.", "The r²SCAN gap changes by +28 meV when squeezed and by −30 meV when stretched, so dE/d ln V is −1.45 eV and dE/dP is 14.7 meV per GPa.", "The least direct gap changes by +29 meV when squeezed and by −32 meV when stretched, so its dE/d ln V is −1.53 eV and its dE/dP is 15.5 meV per GPa.", "The remaining notes are on the crystal's structure and ground state.", "The crystal's relaxation moved far from the starting structure."]}, "run_times": {"this_property": ["r²SCAN relaxation in a fixed cell, 9 runs (38 atoms, 84 k-points): from 1.8 min (3 steps) to 3.0 min (6 steps) on 16 vCPUs (AMD EPYC), summing to 23 min.", "r²SCAN single point with band energies, 3 runs (38 atoms, 16 k-points, bands at 54 k-points): 32 to 43 s each on 16 vCPUs (AMD EPYC), summing to 2.0 min.", "Together these used 6.7 vCPU-hours."]}}